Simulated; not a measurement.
{"formula": "Co3Zn5", "space_group": "Fmmm", "property": "magnetic ground state among collinear orders", "method": {"name": "r²SCAN", "program": "dft", "known_error": "On metals of V to Ni other than oxides and halides in our tests, it told rightly whether a magnet has a net moment or is an antiferromagnet in 82 of 96, made strong magnets' net moments 14% too large on average, and gave moments to 13 of 22 that have no magnetic order. Its competing phases and elements may have used any of our builds. Put on one zero, their energies agreed within 0.13 meV per atom in nine of ten, but about one magnetic run in fifty ended in another state."}, "notes": ["The moments are spins alone, and a site's is that within a sphere whose radius is about 0.4 of its atom's shortest bond.", "A label such as Co1 counts that element's sites, in the structure's order.", "r²SCAN puts the magnetic metals Cr, Fe and Co too low in energy beside many of their compounds, so one that has been made can seem unstable, most of all where that element is among its competing phases.", "Plain r²SCAN's moments in the antiferromagnetic metals that we tested were about right where the measured ones are large, but 1 to 2 μB too high where those are about 2 μB or less. Plain r²SCAN also gives moments, small or large, to many metals that have no magnetic order."], "caution": "Some of these results are doubtful; see the notes after them.", "values": {"magnetic_order": "antiferromagnetic", "kind_of_order_is_decided_in_this_method": true, "net_moment_μB_per_formula_unit": 0.0, "site_moments_μB": {"Co1": [1.48, -1.48], "Co2": [1.68, -1.68]}, "list_of_orders": [{"order": "the ground state's order (spins opposed in none of the Co2–Co2 pairs at 2.53 Å, none of the Co1–Co2 pairs at 2.55 Å and all of the Co2–Co2 pairs at 3.82 Å)", "energy_meV_per_magnetic_atom": -24}, {"order": "parallel spins", "energy_meV_per_magnetic_atom": 0}, {"order": "spins opposed in none of the Co2–Co2 pairs at 2.53 Å, half of the Co1–Co2 pairs at 2.55 Å and all of the Co2–Co2 pairs at 3.82 Å", "energy_meV_per_magnetic_atom": 5.1}, {"order": "spins opposed in all of the Co2–Co2 pairs at 2.53 Å, none of the Co1–Co2 pairs at 2.55 Å and all of the Co2–Co2 pairs at 3.82 Å", "energy_meV_per_magnetic_atom": 74}]}, "structure": {"cell": {"a": 5.069, "b": 7.599, "c": 10.241}, "sites": [["Co", "4a", 0, 0, 0], ["Co", "8i", 0, 0, 0.2497], ["Zn", "4b", 0, 0, 0.5], ["Zn", "16j", 0.25, 0.25, 0.127]], "relaxed_in": "r²SCAN", "starting_structure": "a calculated one from the Alexandria database"}, "ground_state": {"method": "r²SCAN", "program": "dft", "energy_above_hull_meV_per_atom": 69}, "notes_on_the_results": {"notes": ["By their coarse meshes of k-points, the list's energies can be several meV off.", "Spins are parallel out to 3.60 Å, and opposed in all of the Co2–Co2 pairs at 3.80 Å and in all of the Co1–Co1 pairs at 4.57 Å. The spins form alternating (010) layers, 3.8 Å apart.", "This is the lowest state found from 13 collinear starts. The list's distances and energies, per Co, are from rougher runs with fewer k-points, on the structure relaxed from parallel spins. With the two compared states relaxed and with the full k-points, this state lies 21 meV per Co below parallel spins. The list leaves out further states, from +17.2 up."]}}